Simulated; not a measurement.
{"formula": "Cs3FeBr5", "space_group": "I4/mcm", "property": "refractive index and optical absorption", "method": {"name": "r²SCAN+U+rVV10 by independent particles, moved to HSE06's gap, without excitons, local fields, phonons or spin–orbit coupling", "program": "dft", "known_error": "We have no test on magnets, and in our tests on 54 other crystals with direct gaps over 1.2 eV, it missed the refractive index measured below the gap by 3% on average."}, "notes": ["In a magnet one shift for all transitions is crude, and those within an ion's own shell, which colour many such crystals, are missing.", "The onsets share the error of HSE06's gap. In our tests on 44 magnetic insulators of 3d metals, HSE06 missed the measured gap, mostly an edge of absorption, by 0.7 eV on average, and was usually too wide.", "Coordinates of k are in the reciprocal axes of the conventional cell.", "The remaining notes are on the crystal's structure and ground state.", "In our tests on five chlorides and bromides, the gap in r²SCAN with a U was up to 1.5 eV too narrow.", "r²SCAN+U+rVV10 can choose the wrong magnetic order, or give one to a crystal that really has none."], "caution": "Some of these results are doubtful; see the notes after them.", "structure": {"cell": {"a": 9.426, "c": 15.437}, "sites": [["Cs", "4a", 0, 0, 0.25], ["Cs", "8h", 0.157, 0.657, 0], ["Fe", "4b", 0, 0.5, 0.25], ["Br", "4c", 0, 0, 0], ["Br", "16l", 0.1467, 0.6467, 0.3457]], "relaxed_in": "r²SCAN+U+rVV10 (U = 2.5 eV on Fe)", "starting_structure": "a calculated one from the Materials Project"}, "values": {"refractive_index_at_long_wavelengths": 1.73, "electronic_permittivity": 2.98, "refractive_index_at_589_nm": 1.76, "refractive_index_at_589_nm_by_polarisation": {"across c": 1.76, "along c": 1.75}, "birefringence_at_long_wavelengths": 0.005, "birefringence_at_589_nm": 0.006, "abbe_number": 33, "onset_of_direct_absorption_at_1_per_μm_eV": 3.85, "onset_above_band_gap_eV": 0.35, "onset_of_direct_absorption_at_10_per_μm_eV": 5.35, "direct_absorption_at_589_nm_per_μm": 0, "efficiency_of_an_ideal_solar_cell_0.5_μm_thick_by_direct_absorption_percent": 0.2}, "ground_state": {"method": "r²SCAN+U+rVV10", "program": "dft", "energy_above_hull_meV_per_atom": 10, "magnetic_order": "ferromagnetic", "kind_of_order_is_decided_in_this_method": false}, "notes_on_the_results": {"notes": ["Every transition is moved up by 0.69 eV, which makes the least direct gap 3.51 eV, as in HSE06. That is also its band gap, to within 0.02 eV.", "The transition across r²SCAN+U+rVV10's least direct gap, at the zone-boundary point k = (0.5, 0.5, 0), is forbidden or nearly so: its Kane energy 2|p|²/m is under 0.01 eV. The first transition at that point whose mean Kane energy is 1 eV or more lies 2.97 eV higher.", "Direct absorption that is under 1 per μm, but can still matter in a thick piece, begins at the least direct gap of 3.51 eV.", "Some polarisation reaches 1 per μm at 3.83 eV, but from 4.04 to 4.28 eV none does, and only at 4.32 eV do they all. By axis, it is first reached at 3.83 eV across c and 4.32 eV along c. In between, the strongest absorption falls back to 0.36 per μm, at 4.10 eV.", "Up to 11 eV, the mean ε₂, smoothed, has peaks of 0.18 at 3.9 eV, 0.76 at 5.4 eV and 4.2 at 8.1 eV.", "A weaker band lies below the main absorption, and the onset at 1 per μm may be either's.", "The remaining notes are on the crystal's structure and ground state.", "The magnetic order is undecided, since the lowest states are too close to rank with confidence.", "The gap depends on the order: in r²SCAN+U+rVV10 and on the same k-points, another state, with opposed spins and no net moment, has a gap that is 0.08 eV wider."]}, "run_times": {"this_property": ["HSE06 single point with band energies (18 atoms, 16 k-points, bands at 2 k-points, spin-polarised): 73 s on 16 vCPUs (AMD EPYC).", "r²SCAN+U+rVV10 single point with independent-particle optics, 2 runs (18 atoms, 75 k-points, spin-polarised): 43 s (1 k-point for the optics, 56 empty bands) and 11 min (125 empty bands) on 16 vCPUs (AMD EPYC).", "Together these used 3.6 vCPU-hours."]}}